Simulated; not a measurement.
{"fragment": "NH2NH", "formula": "H3N2", "covered_by": "acac*, 3 in the cell, or 1.8 a nm²", "abbreviations": {"acac": "acetylacetonate, C5H7O2"}, "face": "Mo(321)", "about": "Part of a network of reactions for the thermal atomic layer deposition of Mo on itself. The slab was cut from the crystal at rev-vdW-DF2's lattice (a = 3.149 Å), and is 8.2 Å thick, with its lowest 45% of atoms held. It has narrow (110) terraces, between close-packed steps. In rev-vdW-DF2's tests of this slab with Cl, CO and an adatom, a finer k-mesh than the energies' moved an energy of adsorption by up to 0.02 eV (0.9%), a wider cell (where the site was the same) by 0.010 eV (0.5%), and more held layers by 0.007 eV (0.4%), where the percentages are of those energies' mean size.", "method": "Plane-wave PAW DFT in our DFT code. rev-vdW-DF2 made the structures and vibrations, from starts that learned potentials proposed, and r²SCAN+rVV10, optB88-vdW and RPBE are single points on those structures. optB88-vdW is close kin to rev-vdW-DF2, so their agreement shows little. RPBE has no dispersion, so it binds large fragments too weakly, to the slab and to each other. A star marks what is adsorbed. Energies are electronic, with no zero-point energy unless they say so. PET-MAD ran with D3 dispersion. The slab is Mo99, with its lowest 45 atoms held, in a cell of 1.67 nm² by 27.5 Å, with a dipole correction. Its k-mesh is 2×2 shifted for structures and 2×2 shifted for energies, which are extrapolated from a Gaussian smearing of 0.2 eV. Each energy had a search for lower electronic states. rev-vdW-DF2's also tested for a magnet, and the other methods have spin only where it found one. In a bond or a structure the slab's atoms are marked (s) and the layer's (l), and z is from the slab's highest atom under the layer alone. Atoms count as bonded within 1.22 times the sum of their covalent radii plus 0.1 Å, and hollows of different stacking aren't told apart. Wavenumbers are with the slab held still, so by the reduced mass the stretch of a bond to one of its atoms is too low, by up to about half where that atom is much the lighter. The layer is held still too, so the stretch of a heavy atom's bond to one of its light atoms can be several times too low. The layer's copies are spectators, and whatever the equation names is added to them. Every structure has that same count, which stay whole on the slab but are arranged anew, and its energy is taken against the layer alone, as its own search arranged it, which needn't be the lowest way. What is added can squeeze the spectators into the rest of a small cell, which can cost more than on a wide face at this coverage. Only a metal atom that is added, bare or in a complex, may bond to spectators, and not if one of its ligands is their like. Any other bond to one counts as another species, and so as another step. Whether such a layer would form, or last at a process's temperature, isn't tested here.", "the_layer_alone_in_rev-vdW-DF2": {"copies_by_their_bonds": {"C to 1 Mo; C to 2 Mo (×2); O to 2 Mo (×2)": 2, "O to 2 Mo (×2)": 1}}, "known_errors": ["Against 9 binding energies of H, O and small molecules on Ru, Rh and Ir, derived from measurements, the mean absolute error was 0.33 eV (29% of the mean size) in rev-vdW-DF2, 0.49 (43%) in r²SCAN+rVV10, 0.33 (29%) in optB88-vdW and 0.29 (25%) in RPBE. In rev-vdW-DF2, all of them were too strong. RPBE's error is mostly that of NH₃ and two alkanes, which it binds too weakly or not at all. In rev-vdW-DF2, 7 differences between them of over 0.2 eV (0.61 on average) were 25% off, and 100% had the right sign. So rev-vdW-DF2 missed our pass mark (0.2 eV and 25%, with differences under 50% off and 85% right in sign). Trends between faces are barely tested. No measured case had a halogen, a precursor or a large ligand, or was on Mo or a compound.", "That check is of clean faces. Among spectators only two values were checked, water's binding among O on Ru and CO's barrier to burning among O on Rh (with 0.44 of a layer, against the measured 0.5), and the mean absolute error was 0.18 eV (20% of the mean size) in rev-vdW-DF2, 0.33 (37%) in r²SCAN+rVV10, 0.18 (21%) in optB88-vdW and 0.27 (30%) in RPBE. These are too few for a pass.", "A lower arrangement may exist. A fragment that is no step's reactant has seldom had such a start.", "Of 161 random states and tops on covered faces, a search twice as long from another seed found one lower by over 0.1 eV for 29 (18%), by 1.12 eV at most, and only a higher one for 25. It found one for 1 of the 2 that had none.", "In 14 random cases with no spin in the narrower cells, VASP's r²SCAN+rVV10 gave the saddles' heights over their two ends within 0.008 eV of this program's on average (1.0% of their mean size), and 0.04 eV at worst."], "search": "The learned potential PET-MAD relaxed 65 starts, and then 32 changes to the lowest. Some were set aside, as it broke up (1 start). Another learned potential relaxed the lowest again. DFT relaxed 4 of the proposed structures.", "reaction": "2 NH3(g) → NH2NH* + 1.5 H2(g)", "its_energy_eV": {"covered": {"rev-vdW-DF2": -0.19, "r²SCAN+rVV10": -0.19, "optB88-vdW": -0.23, "RPBE": 0.87, "range": "1.10 eV, 297% of their mean size (0.04 eV without RPBE)", "signs": "differ, but only by RPBE's"}, "clean": {"rev-vdW-DF2": -0.35, "r²SCAN+rVV10": -0.35, "optB88-vdW": -0.36, "RPBE": 0.53}}, "rise_from_the_clean_face_eV": {"rev-vdW-DF2": 0.16, "r²SCAN+rVV10": 0.16, "optB88-vdW": 0.13, "RPBE": 0.34, "range": "0.21 eV, 106% of their mean size (0.03 eV without RPBE)", "signs": "agree"}, "in_rev-vdW-DF2": {"bonded": "N to 2 Mo; N to 1 Mo", "bonded_on_the_clean_face": "N to 2 Mo; N to 1 Mo", "bonds_to_the_slab_Å": {"N1–Mo(s)": [2.17, 2.22], "N3–Mo(s)": [2.33]}, "own_bonds_Å": {"N1–H2": 1.03, "N1–N3": 1.47, "N3–H4": 1.03, "N3–H5": 1.03}, "bader_charge_e": -0.55, "bader_charges_e": {"N1": -0.86, "H2": 0.34, "N3": -0.73, "H4": 0.35, "H5": 0.36}, "work_function_eV": {"the_layer_alone": 3.55, "with_it": 3.33}, "wavenumbers_cm-1": "168 179 319 340 444 526 673 857 1027 1177 1296 1539 3237 3275 3331", "to_the_nearest_spectators_Å": ["H5–H(l) 2.72", "H4–H(l) 2.78", "H4–H(l) 3.02"], "structure_Å": "N1 0.00 0.00 1.43; H2 -0.20 0.31 2.39; N3 0.59 -1.34 1.44; H4 1.54 -1.33 1.84; H5 0.00 -1.99 1.99; Mo(s) -1.53 -0.03 -0.11; Mo(s) 0.97 1.27 -0.11; Mo(s) 0.56 -1.72 -0.85; H(l) -2.25 -3.51 2.09; H(l) 4.14 -2.02 2.55; H(l) 3.38 0.96 2.53"}, "notes": ["Some of the clean face's values are from a cell of another width."], "run_times": ["a search for a fragment's layers with the learned potential PET-MAD (225 atoms): 10,186 s on 16 vCPUs (AMD EPYC).", "anneals by molecular dynamics, and relaxations with a learned potential, and not DFT (141 atoms): 88 s on one shared H100.", "relaxations with a learned potential, and not DFT, 2 runs (141 to 146 atoms): 3 s each on one shared H100.", "rev-vdW-DF2 relaxation of a slab in our DFT code, 8 runs (141 to 146 atoms): 270 to 1,144 s each on 16 vCPUs (AMD EPYC, Intel Xeon).", "rev-vdW-DF2 single point on a slab in our DFT code, with a search for lower electronic states, 4 runs (141 to 146 atoms): 96 to 1,451 s each on 16 vCPUs (AMD EPYC, Intel Xeon).", "a search for a fragment's poses with the learned potential PET-MAD (104 atoms): 168 s on 16 vCPUs (AMD EPYC).", "a search for a fragment's poses among spectators with the learned potential PET-MAD (146 atoms): 1,027 s on 16 vCPUs (Intel Xeon).", "r²SCAN+rVV10 single point on a slab in our DFT code, with a search for lower electronic states, 2 runs (141 to 146 atoms): 347 to 695 s each on 16 vCPUs (AMD EPYC, Intel Xeon).", "optB88-vdW single point on a slab in our DFT code, with a search for lower electronic states, 2 runs (141 to 146 atoms): 205 to 267 s each on 16 vCPUs (AMD EPYC, Intel Xeon).", "RPBE single point on a slab in our DFT code, with a search for lower electronic states, 2 runs (141 to 146 atoms): 65 to 74 s each on 16 vCPUs (AMD EPYC).", "rev-vdW-DF2 force constants of an adsorbate by finite differences in our DFT code (146 atoms): 1,094 s on 16 vCPUs (AMD EPYC)."]}